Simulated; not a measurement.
{"formula": "C14H18CoN12O8", "space_group": "P-1", "property": "magnetic ordering temperature, exchange couplings and magnons", "method": {"name": "r²SCAN+rVV10 fit to collinear orders' energies, with a classical Monte Carlo", "program": "The DFT code and UppASD 6.0.2", "known_error": "On insulators in our tests, it came within a quarter of the measured ordering temperature for 8 of 17, and was mostly too high."}, "notes": ["These values belong to the calculated collinear order, which may well not be the real one, and another order would have others.", "The couplings are from the energies of collinear orders, with the relaxed crystal held. 12 runs were made, in cells of up to 106 atoms. The k-meshes have 12 points.", "The Curie–Weiss temperature is much rougher than an ordering temperature, and can have the wrong sign where couplings compete.", "With the same couplings, quantum spins S would have mean-field and Curie–Weiss temperatures (S + 1)/S times as large as these classical ones.", "The remaining notes are on the crystal's structure and ground state.", "Without a U, the gap in r²SCAN+rVV10 of a compound with moments on an open d shell can be several times too narrow.", "r²SCAN+rVV10 can choose the wrong magnetic order, or give one to a crystal that really has none."], "caution": "Some of these results are doubtful; see the notes after them.", "values": {"curie_temperature_K": null}, "structure": {"cell": {"a": 7.023, "b": 8.617, "c": 9.116, "alpha": 71.99, "beta": 81.67, "gamma": 88.61}, "sites": [["Co", "1a", 0, 0, 0], ["C", "2i", 0.0375, 0.8809, 0.3424], ["C", "2i", 0.0891, 0.7807, 0.4812], ["C", "2i", 0.1625, 0.6998, 0.2191], ["C", "2i", 0.209, 0.5982, 0.3607], ["C", "2i", 0.2947, 0.4403, 0.3732], ["C", "2i", 0.3247, 0.8606, 0.8216], ["C", "2i", 0.4622, 0.1159, 0.2464], ["O", "2i", 0.1118, 0.1956, 0.0468], ["O", "2i", 0.23, 0.7429, 0.8127], ["O", "2i", 0.2634, 0.9692, 0.881], ["O", "2i", 0.3026, 0.4136, 0.8086], ["N", "2i", 0.0753, 0.8406, 0.211], ["N", "2i", 0.1735, 0.6389, 0.4917], ["N", "2i", 0.3197, 0.3731, 0.2587], ["N", "2i", 0.3532, 0.3421, 0.505], ["N", "2i", 0.395, 0.2322, 0.3264], ["N", "2i", 0.4175, 0.2107, 0.4734], ["H", "2i", 0.0369, 0.006, 0.6657], ["H", "2i", 0.0028, 0.2437, 0.0975], ["H", "2i", 0.0603, 0.8122, 0.5884], ["H", "2i", 0.1808, 0.2828, 0.9559], ["H", "2i", 0.1946, 0.6663, 0.113], ["H", "2i", 0.28, 0.5286, 0.795], ["H", "2i", 0.3068, 0.3995, 0.7062], ["H", "2i", 0.3747, 0.1281, 0.1541], ["H", "2i", 0.4429, -0.0058, 0.3306]], "relaxed_in": "r²SCAN+rVV10", "starting_structure": "a measured one from the Crystallography Open Database"}, "ground_state": {"method": "r²SCAN+rVV10", "program": "dft", "energy_above_hull_meV_per_atom": 236, "magnetic_order": "ferromagnetic", "kind_of_order_is_decided_in_this_method": false}, "notes_on_the_results": {"notes": ["The fit is too poor for any of the figures below to be given as a value. Such a misfit comes from couplings of more than two spins, from orbitals that are filled differently in different orders, or from longer couplings than could be fitted.", "They are fitted to E = −Σ J e·e over pairs of unit vectors, so a positive J favours parallel spins. There are 3 couplings, out to 9.1 Å, which take in those of longer bonds. Of the couplings, 2 are too small to tell from none, and taken as none. The fit misses the energies by 0.01 meV per spin, where those energies span 0.05 meV per spin. The spins are Co 3.0 μB, by the orders' net moments.", "The chief couplings in meV, each with the first atom's number of such neighbours: Co–Co −0.01 (2 at 9.12 Å).", "All of one atom's couplings add up to: Co −0.03 meV.", "Cooled in UppASD, the model ends in a spiral or canted state, 0.03 meV per spin below this order. In that state the Co–Co pairs at 9.12 Å that are parallel in this order have a mean cosine of −1.00.", "In a classical Monte Carlo (UppASD) it is disordered even at a twenty-fifth of the 0.11 K of mean field, so no ordering temperature or magnons are given. Its couplings of over a twentieth of the strongest join the spins only into chains. The Curie–Weiss temperature is −0.11 K.", "The remaining notes are on the crystal's structure and ground state.", "Its volume ends 7% smaller than in the measured structure from which it began. The calculation leaves out thermal and zero-point expansion.", "The magnetic order is undecided, since the lowest states are too close to rank with confidence. The spins lie 7.0 Å or more apart and hardly couple, so they would be paramagnetic at all but the lowest temperatures."]}, "run_times": {"this_property": ["r²SCAN+rVV10 single point, 12 runs (106 atoms, 12 k-points, spin-polarised): 31 to 61 s each on 16 vCPUs (AMD EPYC), summing to 8.3 min.", "UppASD, classical Heisenberg Monte Carlo temperature scan with the model's ground state (1 spin and 1 coupling per cell, supercells of some thousands of spins): 14 s on 16 vCPUs (Intel Xeon).", "Together these used 2.3 vCPU-hours."]}}